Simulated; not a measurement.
{"material": "amorphous Y₀.₇Sm₀.₃O₁.₅ on GaAs", "family": "amorphous insulators on silicon, germanium and other cubic channels", "design": {"channel": "GaAs", "host": "Y", "guest": "Sm", "share": 0.3, "nitrogen": 0}, "what": "one periodic stack of amorphous Y₀.₇Sm₀.₃O₁.₅ and GaAs(001), with two interfaces", "formula": "Ga48Sm15Y35As40O87", "method": "A stack is periodic, with two abrupt interfaces on GaAs(001), and has no native oxide, interlayer, hydrogen or fixed charge. Both of the channel's faces end in Ga. The insulator has just enough extra anions to take the electrons of the faces' cut bonds. The insulator was melted and quenched between the faces by the learned potential PET-MAD, with every mass set to 25 u, under restraints that keep the channel whole, its back bonds free of anions, the anions apart and the film unpolarised. Then r²SCAN relaxed it for up to about eight steps at one k-point, with the channel's inner planes held, and lined up the two sides by the potentials at their atoms. The insulator's edges are medians over 6 cells of the glass alone, which PET-MAD quenched and r²SCAN relaxed. They are from PBE0 with 1/ε∞ of exact exchange, in one snapshot of PET-MAD's zero-point and 300 K vibrations. The channel's edges are HSE06's at r²SCAN's lattice, with the valence edge raised as spin–orbit coupling raises r²SCAN's. The code is our DFT code, but for the channel's lattice and spin–orbit shift and the glass's ε∞, which are VASP's.", "check_against_measurements": {"summary": "This method failed its check, against internal photoemission from one group on 12 channels and photoemission from seven groups on silicon. Between channels, a change in the insulator's conduction edge over the channel's valence edge was 0.68 eV off (root mean square), where 0.5 was allowed and predicting no change gives 0.70. A change of insulator was 0.69 eV off for electrons, against 0.64, and 0.87 for holes, against 0.92. Without silica, both were about twice as far off as predicting no change. Against internal photoemission, the conduction edges of insulators other than silica lay 0.5 eV too low on silicon, on average, and 0.5 eV too high on germanium. Barriers for holes were 0.7 eV too high on average, and Al₂O₃'s and HfO₂'s on silicon 0.9 to 2.3 eV too high. Nine of the alloy channels weren't compared, SiGe among them. The channel's gap, which the barrier for electrons subtracts, is unchecked, as are the density, the permittivity and the bonds.", "properties": {}}, "known_limit": "Where our DFT code holds a lanthanide's 4f shell in the core, it uses pslibrary's PAW files with an added f projector. That projector was set by agreement with VASP, so a repeat in VASP isn't wholly independent.", "caveats": ["The potential feels no long-range field, and it sets where the ions near the interface end up, and so the interface's dipole. Melting eight pairs again in r²SCAN moved their mean barriers by up to 0.7 eV, and the standard errors leave that out.", "A stack has a gap if r²SCAN gives it over 0.3 eV at its one k-point. The others are averaged in, and the mean is unsound if they are the majority.", "The learned potential treated Sm as Y. DFT has Sm with its 4f shell in the core, so the edges leave out any 4f levels.", "By our own rule, a cell is partly crystallised if its cations' strongest Bragg peak is over half a perfect crystal's. Glassy ones have 0.15 to 0.4 of it, and some lie between.", "The hybrid's gaps of these glasses can miss those of real films by about 2 eV either way. Silica's is 9.9 eV against a measured 8.9 (Afanas'ev and Stesmans, 2000)."], "this_stack": {"electron_barrier_ev": 2.113, "hole_barrier_ev": 2.232, "r2scan_gap_at_one_k_point_ev": 1.452}, "mean_of_all_stacks": {"electron_barrier_ev": 1.853, "hole_barrier_ev": 2.492, "percent_with_a_gap": 100.0}, "partly_crystallised": false, "strongest_bragg_peak_of_the_cations": 0.286, "mean_atom_of_the_channel_faces": {"bonds_to_insulator_anions": 2.062, "bonds_to_insulator_cations": 0.0, "bonds_along_the_face": 0.0, "share_with_under_four_bonds": 0.0}, "largest_force_left_ev_angstrom": 0.412, "quench_ps": 13.8, "structure_from_learned_potential": {"lattice_angstrom": [[11.336, 0.0, 0.0], [0.0, 11.336, 0.0], [0.0, 0.0, 31.933]], "sites_fractional": [["Ga", 0.9726, 0.9742, 0.4428], ["Ga", 0.263, 0.2623, 0.4343], ["Ga", 0.9988, 0.5243, 0.4651], ["Ga", 0.214, 0.7197, 0.4375], ["Ga", 0.5248, 0.0239, 0.4561], ["Ga", 0.732, 0.22, 0.4463], ["Ga", 0.4655, 0.4746, 0.4499], ["Ga", 0.7558, 0.7719, 0.4504], ["As", 0.1089, 0.3832, 0.4044], ["As", 0.3847, 0.1164, 0.4012], ["As", 0.1146, 0.8718, 0.3982], ["As", 0.3682, 0.6138, 0.3995], ["As", 0.6173, 0.3696, 0.4057], ["As", 0.8723, 0.1215, 0.3989], ["As", 0.6134, 0.8743, 0.4039], ["As", 0.8684, 0.6208, 0.4097], ["Ga", 0.9985, 0.2515, 0.3562], ["Ga", 0.2508, 0.9982, 0.3556], ["Ga", 0.9901, 0.7413, 0.3564], ["Ga", 0.2412, 0.4929, 0.3552], ["Ga", 0.501, 0.25, 0.3561], ["Ga", 0.7449, 0.9955, 0.3561], ["Ga", 0.4957, 0.7472, 0.3562], ["Ga", 0.7463, 0.4961, 0.3599], ["As", 0.125, 0.125, 0.3106], ["As", 0.375, 0.375, 0.3106], ["As", 0.125, 0.625, 0.3106], ["As", 0.375, 0.875, 0.3106], ["As", 0.625, 0.125, 0.3106], ["As", 0.875, 0.375, 0.3106], ["As", 0.625, 0.625, 0.3106], ["As", 0.875, 0.875, 0.3106], ["Ga", 0.0, 0.0, 0.2663], ["Ga", 0.25, 0.25, 0.2663], ["Ga", 0.0, 0.5, 0.2663], ["Ga", 0.25, 0.75, 0.2663], ["Ga", 0.5, 0.0, 0.2663], ["Ga", 0.75, 0.25, 0.2663], ["Ga", 0.5, 0.5, 0.2663], ["Ga", 0.75, 0.75, 0.2663], ["As", 0.125, 0.375, 0.2219], ["As", 0.375, 0.125, 0.2219], ["As", 0.125, 0.875, 0.2219], ["As", 0.375, 0.625, 0.2219], ["As", 0.625, 0.375, 0.2219], ["As", 0.875, 0.125, 0.2219], ["As", 0.625, 0.875, 0.2219], ["As", 0.875, 0.625, 0.2219], ["Ga", 0.0, 0.25, 0.1775], ["Ga", 0.25, 0.0, 0.1775], ["Ga", 0.0, 0.75, 0.1775], ["Ga", 0.25, 0.5, 0.1775], ["Ga", 0.5, 0.25, 0.1775], ["Ga", 0.75, 0.0, 0.1775], ["Ga", 0.5, 0.75, 0.1775], ["Ga", 0.75, 0.5, 0.1775], ["As", 0.125, 0.125, 0.1331], ["As", 0.375, 0.375, 0.1331], ["As", 0.125, 0.625, 0.1331], ["As", 0.375, 0.875, 0.1331], ["As", 0.625, 0.125, 0.1331], ["As", 0.875, 0.375, 0.1331], ["As", 0.625, 0.625, 0.1331], ["As", 0.875, 0.875, 0.1331], ["Ga", 0.0057, 1.0, 0.0872], ["Ga", 0.2539, 0.2478, 0.09], ["Ga", 0.9935, 0.5073, 0.0885], ["Ga", 0.2465, 0.7592, 0.089], ["Ga", 0.4993, 0.002, 0.0899], ["Ga", 0.7446, 0.2582, 0.0891], ["Ga", 0.5026, 0.4982, 0.0884], ["Ga", 0.7515, 0.7504, 0.0875], ["As", 0.1362, 0.3867, 0.0503], ["As", 0.3891, 0.1325, 0.042], ["As", 0.1445, 0.8888, 0.0364], ["As", 0.3825, 0.6422, 0.0481], ["As", 0.6444, 0.3988, 0.042], ["As", 0.8807, 0.1366, 0.0471], ["As", 0.6308, 0.8863, 0.046], ["As", 0.8837, 0.6392, 0.0388], ["Ga", 0.0072, 0.2721, 0.008], ["Ga", 0.3153, 0.9889, 0.9893], ["Ga", 0.041, 0.7377, 0.9938], ["Ga", 0.2439, 0.5318, 0.0082], ["Ga", 0.5446, 0.2467, 0.0037], ["Ga", 0.7475, 0.022, 0.0037], ["Ga", 0.5006, 0.7714, 0.0026], ["Ga", 0.8112, 0.5183, 0.9794], ["O", 0.202, 0.5101, 0.6988], ["Y", 0.2409, 0.6845, 0.6626], ["O", 0.6999, 0.2641, 0.6017], ["O", 0.4826, 0.0122, 0.623], ["O", 0.1363, 0.3589, 0.6374], ["O", 0.4124, 0.7289, 0.5558], ["O", 0.7027, 0.3035, 0.766], ["Sm", 0.0473, 0.8538, 0.6001], ["O", 0.3343, 0.6164, 0.8112], ["Y", 0.01, 0.4247, 0.6971], ["O", 0.9991, 0.8221, 0.6665], ["O", 0.3083, 0.9836, 0.8024], ["O", 0.4463, 0.9571, 0.501], ["O", 0.2896, 0.7959, 0.4806], ["O", 0.4731, 0.9092, 0.737], ["Y", 0.3106, 0.7965, 0.7894], ["O", 0.18, 0.0293, 0.7234], ["O", 0.8059, 0.4887, 0.6966], ["O", 0.4822, 0.282, 0.9504], ["O", 0.6999, 0.4531, 0.9413], ["Y", 0.4852, 0.755, 0.4928], ["O", 0.4319, 0.5801, 0.8905], ["O", 0.7119, 0.9673, 0.8068], ["Sm", 0.1096, 0.0083, 0.7862], ["O", 0.2544, 0.4962, 0.5479], ["O", 0.032, 0.028, 0.4934], ["Y", 0.4784, 0.7856, 0.8988], ["O", 0.8748, 0.612, 0.9342], ["O", 0.937, 0.9689, 0.7555], ["O", 0.1173, 0.6333, 0.4746], ["O", 0.1151, 0.2824, 0.5561], ["O", 0.8486, 0.8964, 0.4671], ["O", 0.6777, 0.1938, 0.8828], ["O", 0.1045, 0.1809, 0.9741], ["O", 0.8939, 0.3911, 0.6049], ["Y", 0.3645, 0.011, 0.6869], ["O", 0.6293, 0.9265, 0.9071], ["Y", 0.3779, 0.9137, 0.582], ["Sm", 0.2744, 0.2699, 0.9538], ["O", 0.095, 0.0107, 0.8878], ["Sm", 0.095, 0.7986, 0.8767], ["O", 0.6816, 0.9062, 0.5795], ["O", 0.3415, 0.7063, 0.7258], ["O", 0.4078, 0.3393, 0.5854], ["Y", 0.9999, 0.003, 0.6901], ["Sm", 0.4508, 0.532, 0.5719], ["O", 0.8799, 0.8573, 0.8669], ["O", 0.0312, 0.8148, 0.9435], ["Y", 0.7453, 0.7225, 0.5714], ["O", 0.6555, 0.5165, 0.5715], ["Y", 0.7927, 0.5399, 0.8719], ["O", 0.3297, 0.452, 0.9692], ["Y", 0.2825, 0.0287, 0.8691], ["O", 0.4151, 0.3665, 0.8329], ["Y", 0.2338, 0.997, 0.5015], ["O", 0.4835, 0.5593, 0.4979], ["Y", 0.7196, 0.4577, 0.6361], ["O", 0.9051, 0.137, 0.9138], ["Y", 0.7803, 0.3663, 0.5466], ["O", 0.464, 0.0968, 0.8595], ["Y", 0.2964, 0.3065, 0.5298], ["O", 0.6627, 0.1463, 0.9774], ["O", 0.5636, 0.6855, 0.9598], ["O", 0.9182, 0.382, 0.9759], ["O", 0.6815, 0.7525, 0.5019], ["O", 0.289, 0.8723, 0.6436], ["O", 0.9196, 0.1447, 0.8217], ["Sm", 0.5553, 0.2721, 0.7209], ["O", 0.8234, 0.0424, 0.6592], ["Y", 0.3366, 0.523, 0.7505], ["Sm", 0.1877, 0.1748, 0.6099], ["O", 0.4177, 0.8771, 0.9689], ["O", 0.9125, 0.3815, 0.8875], ["O", 0.8245, 0.2926, 0.4851], ["Y", 0.5373, 0.0944, 0.9203], ["Y", 0.6587, 0.96, 0.647], ["O", 0.742, 0.7153, 0.7499], ["Y", 0.5185, 0.9889, 0.798], ["O", 0.1092, 0.815, 0.8064], ["O", 0.8781, 0.1518, 0.5532], ["Y", 0.0409, 0.4944, 0.9243], ["O", 0.6534, 0.1032, 0.4773], ["Sm", 0.0421, 0.5559, 0.7912], ["O", 0.1217, 0.6003, 0.9785], ["Sm", 0.2759, 0.4879, 0.8579], ["Y", 0.5859, 0.2805, 0.8281], ["Y", 0.8546, 0.6997, 0.6864], ["O", 0.9005, 0.833, 0.5589], ["O", 0.816, 0.6322, 0.625], ["O", 0.1043, 0.5943, 0.8702], ["Y", 0.7599, 0.5087, 0.7638], ["O", 0.1738, 0.3519, 0.903], ["Y", 0.5178, 0.2086, 0.6206], ["Sm", 0.7963, 0.0387, 0.8617], ["O", 0.9909, 0.6096, 0.7296], ["Sm", 0.2165, 0.685, 0.5352], ["O", 0.3272, 0.0815, 0.9394], ["O", 0.5449, 0.5607, 0.7585], ["O", 0.6597, 0.6809, 0.8786], ["Sm", 0.3248, 0.3921, 0.6599], ["O", 0.3715, 0.3423, 0.7292], ["O", 0.3739, 0.5723, 0.6351], ["O", 0.4914, 0.1781, 0.7791], ["Y", 0.8007, 0.98, 0.5302], ["O", 0.3319, 0.1883, 0.6551], ["O", 0.195, 0.8764, 0.5544], ["Y", 0.5544, 0.7379, 0.7233], ["O", 0.8329, 0.9378, 0.9661], ["O", 0.1995, 0.4288, 0.7956], ["O", 0.0489, 0.0547, 0.6233], ["Sm", 0.7874, 0.2781, 0.9312], ["Sm", 0.8435, 0.8256, 0.7931], ["O", 0.1219, 0.6619, 0.5987], ["O", 0.5457, 0.3726, 0.6616], ["O", 0.2895, 0.8375, 0.8806], ["Y", 0.0717, 0.4628, 0.5821], ["Y", 0.5307, 0.6044, 0.8273], ["O", 0.8703, 0.6131, 0.815], ["Y", 0.3114, 0.256, 0.7888], ["O", 0.9636, 0.4624, 0.5176], ["O", 0.4888, 0.7997, 0.8244], ["O", 0.5667, 0.1173, 0.6853], ["Y", 0.775, 0.7951, 0.9211], ["O", 0.6655, 0.4589, 0.8318], ["O", 0.2983, 0.1, 0.558], ["O", 0.1996, 0.1904, 0.4817], ["O", 0.9443, 0.3952, 0.767], ["Y", 0.0341, 0.2219, 0.8686], ["Y", 0.0122, 0.0126, 0.9491], ["Y", 0.5088, 0.5008, 0.9447], ["O", 0.6643, 0.7844, 0.6717], ["O", 0.1773, 0.166, 0.8268], ["Y", 0.8828, 0.1884, 0.6221], ["Sm", 0.8724, 0.2172, 0.7593], ["O", 0.9528, 0.2307, 0.6962], ["Y", 0.0048, 0.2182, 0.5046], ["O", 0.3675, 0.3539, 0.4671]]}, "structure_after_r2scan": {"lattice_angstrom": [[11.336, 0.0, 0.0], [0.0, 11.336, 0.0], [0.0, 0.0, 31.933]], "sites_fractional": [["Ga", 0.9706, 0.9628, 0.4436], ["Ga", 0.2511, 0.2571, 0.4338], ["Ga", 0.993, 0.525, 0.4635], ["Ga", 0.2121, 0.72, 0.4344], ["Ga", 0.5172, 0.0204, 0.4516], ["Ga", 0.7308, 0.2149, 0.447], ["Ga", 0.4554, 0.4708, 0.4491], ["Ga", 0.7474, 0.7717, 0.4499], ["As", 0.1047, 0.3837, 0.4031], ["As", 0.3777, 0.1167, 0.3997], ["As", 0.1101, 0.8694, 0.3958], ["As", 0.3672, 0.6123, 0.3978], ["As", 0.6156, 0.3674, 0.4069], ["As", 0.8732, 0.1183, 0.4002], ["As", 0.6109, 0.8735, 0.4013], ["As", 0.862, 0.6213, 0.4091], ["Ga", 0.9962, 0.2488, 0.3566], ["Ga", 0.2477, 0.996, 0.3551], ["Ga", 0.986, 0.738, 0.3558], ["Ga", 0.239, 0.4911, 0.3549], ["Ga", 0.5, 0.249, 0.3563], ["Ga", 0.745, 0.9951, 0.3563], ["Ga", 0.4944, 0.7455, 0.3556], ["Ga", 0.7434, 0.4937, 0.36], ["As", 0.125, 0.125, 0.3106], ["As", 0.375, 0.375, 0.3106], ["As", 0.125, 0.625, 0.3106], ["As", 0.375, 0.875, 0.3106], ["As", 0.625, 0.125, 0.3106], ["As", 0.875, 0.375, 0.3106], ["As", 0.625, 0.625, 0.3106], ["As", 0.875, 0.875, 0.3106], ["Ga", 0.0, 0.0, 0.2663], ["Ga", 0.25, 0.25, 0.2663], ["Ga", 0.0, 0.5, 0.2663], ["Ga", 0.25, 0.75, 0.2663], ["Ga", 0.5, 0.0, 0.2663], ["Ga", 0.75, 0.25, 0.2663], ["Ga", 0.5, 0.5, 0.2663], ["Ga", 0.75, 0.75, 0.2663], ["As", 0.125, 0.375, 0.2219], ["As", 0.375, 0.125, 0.2219], ["As", 0.125, 0.875, 0.2219], ["As", 0.375, 0.625, 0.2219], ["As", 0.625, 0.375, 0.2219], ["As", 0.875, 0.125, 0.2219], ["As", 0.625, 0.875, 0.2219], ["As", 0.875, 0.625, 0.2219], ["Ga", 0.0, 0.25, 0.1775], ["Ga", 0.25, 0.0, 0.1775], ["Ga", 0.0, 0.75, 0.1775], ["Ga", 0.25, 0.5, 0.1775], ["Ga", 0.5, 0.25, 0.1775], ["Ga", 0.75, 0.0, 0.1775], ["Ga", 0.5, 0.75, 0.1775], ["Ga", 0.75, 0.5, 0.1775], ["As", 0.125, 0.125, 0.1331], ["As", 0.375, 0.375, 0.1331], ["As", 0.125, 0.625, 0.1331], ["As", 0.375, 0.875, 0.1331], ["As", 0.625, 0.125, 0.1331], ["As", 0.875, 0.375, 0.1331], ["As", 0.625, 0.625, 0.1331], ["As", 0.875, 0.875, 0.1331], ["Ga", 0.008, 0.9978, 0.0866], ["Ga", 0.2546, 0.2471, 0.0888], ["Ga", 0.9971, 0.5053, 0.0875], ["Ga", 0.2516, 0.7561, 0.0874], ["Ga", 0.5005, 0.0006, 0.0895], ["Ga", 0.7452, 0.2572, 0.0892], ["Ga", 0.5043, 0.4978, 0.0871], ["Ga", 0.7534, 0.7479, 0.0873], ["As", 0.141, 0.3866, 0.0471], ["As", 0.3899, 0.1298, 0.0407], ["As", 0.1479, 0.8868, 0.0357], ["As", 0.3904, 0.6437, 0.0436], ["As", 0.6464, 0.3954, 0.0412], ["As", 0.8806, 0.135, 0.0475], ["As", 0.6332, 0.8852, 0.046], ["As", 0.8843, 0.6364, 0.0379], ["Ga", 0.0045, 0.2686, 0.0073], ["Ga", 0.3165, 0.9891, 0.9864], ["Ga", 0.042, 0.7367, 0.9936], ["Ga", 0.249, 0.5346, 0.0036], ["Ga", 0.5466, 0.2436, 0.0023], ["Ga", 0.7504, 0.0193, 0.0033], ["Ga", 0.5105, 0.7803, 0.9972], ["Ga", 0.8099, 0.5155, 0.9786], ["O", 0.1843, 0.5341, 0.7086], ["Y", 0.2067, 0.6947, 0.6613], ["O", 0.6717, 0.2749, 0.5874], ["O", 0.4619, 0.0214, 0.6312], ["O", 0.1162, 0.3658, 0.638], ["O", 0.4032, 0.7263, 0.5551], ["O", 0.7079, 0.2999, 0.7676], ["Sm", 0.0199, 0.8585, 0.5925], ["O", 0.3436, 0.6117, 0.81], ["Y", 0.9571, 0.3901, 0.6818], ["O", 0.0194, 0.8062, 0.6642], ["O", 0.3146, 0.9845, 0.7918], ["O", 0.4457, 0.9551, 0.4978], ["O", 0.284, 0.7994, 0.4773], ["O", 0.5171, 0.9333, 0.7188], ["Y", 0.2999, 0.7922, 0.7947], ["O", 0.1634, 0.0376, 0.7172], ["O", 0.7526, 0.4159, 0.6946], ["O", 0.4838, 0.2753, 0.9492], ["O", 0.6939, 0.4568, 0.9422], ["Y", 0.4753, 0.7522, 0.4929], ["O", 0.4447, 0.593, 0.8866], ["O", 0.7162, 0.9753, 0.8009], ["Sm", 0.103, 0.0161, 0.7831], ["O", 0.2329, 0.4898, 0.5455], ["O", 0.0416, 0.004, 0.4928], ["Y", 0.496, 0.8089, 0.8855], ["O", 0.875, 0.6053, 0.9322], ["O", 0.928, 0.9703, 0.7483], ["O", 0.114, 0.6313, 0.4695], ["O", 0.0951, 0.2779, 0.5545], ["O", 0.8409, 0.8943, 0.4668], ["O", 0.6634, 0.1863, 0.8799], ["O", 0.0987, 0.1737, 0.974], ["O", 0.8774, 0.3733, 0.6056], ["Y", 0.3404, 0.0022, 0.6875], ["O", 0.6478, 0.9259, 0.9073], ["Y", 0.3842, 0.9127, 0.5838], ["Sm", 0.2736, 0.2696, 0.9557], ["O", 0.0959, 0.0053, 0.8864], ["Sm", 0.0841, 0.79, 0.8746], ["O", 0.6143, 0.9028, 0.5799], ["O", 0.3463, 0.7246, 0.7282], ["O", 0.3713, 0.3337, 0.586], ["Y", 0.9941, 0.9967, 0.6836], ["Sm", 0.4324, 0.5258, 0.5743], ["O", 0.8782, 0.8396, 0.8654], ["O", 0.0311, 0.8138, 0.9436], ["Y", 0.7013, 0.7215, 0.5833], ["O", 0.6417, 0.5298, 0.5695], ["Y", 0.8158, 0.5502, 0.8633], ["O", 0.3298, 0.4649, 0.9604], ["Y", 0.2812, 0.0228, 0.8654], ["O", 0.4254, 0.361, 0.8338], ["Y", 0.2395, 0.9942, 0.5014], ["O", 0.4699, 0.5561, 0.4968], ["Y", 0.6978, 0.4476, 0.6315], ["O", 0.9047, 0.1351, 0.9112], ["Y", 0.7714, 0.3884, 0.5421], ["O", 0.4728, 0.0139, 0.8622], ["Y", 0.2755, 0.3045, 0.5275], ["O", 0.6609, 0.1379, 0.9762], ["O", 0.5871, 0.7005, 0.9552], ["O", 0.9169, 0.379, 0.9745], ["O", 0.6667, 0.7661, 0.5008], ["O", 0.2831, 0.8679, 0.6433], ["O", 0.9361, 0.129, 0.8178], ["Sm", 0.5733, 0.2911, 0.7139], ["O", 0.8182, 0.9746, 0.6492], ["Y", 0.3451, 0.5329, 0.7491], ["Sm", 0.1774, 0.1757, 0.6104], ["O", 0.4283, 0.8881, 0.9641], ["O", 0.9097, 0.3792, 0.8837], ["O", 0.8219, 0.2805, 0.4885], ["Y", 0.5334, 0.0841, 0.9212], ["Y", 0.6294, 0.9545, 0.6543], ["O", 0.7403, 0.7213, 0.7414], ["Y", 0.5232, 0.9871, 0.7897], ["O", 0.0957, 0.8212, 0.8014], ["O", 0.8539, 0.1032, 0.5542], ["Y", 0.0387, 0.485, 0.9253], ["O", 0.645, 0.0978, 0.4741], ["Sm", 0.0522, 0.5262, 0.7689], ["O", 0.1205, 0.5998, 0.9772], ["Sm", 0.2779, 0.4879, 0.8599], ["Y", 0.6, 0.2885, 0.8248], ["Y", 0.8476, 0.7169, 0.679], ["O", 0.8488, 0.8239, 0.5622], ["O", 0.8106, 0.613, 0.6262], ["O", 0.101, 0.5881, 0.8729], ["Y", 0.7607, 0.5071, 0.7557], ["O", 0.1669, 0.3433, 0.903], ["Y", 0.4997, 0.2103, 0.6149], ["Sm", 0.7914, 0.0254, 0.8625], ["O", 0.9289, 0.5718, 0.7135], ["Sm", 0.2054, 0.6849, 0.5335], ["O", 0.3232, 0.0795, 0.9352], ["O", 0.5516, 0.5567, 0.7535], ["O", 0.6711, 0.6874, 0.8706], ["Sm", 0.3056, 0.3959, 0.6625], ["O", 0.3797, 0.3516, 0.7287], ["O", 0.3388, 0.5775, 0.6344], ["O", 0.5006, 0.1788, 0.7777], ["Y", 0.7432, 0.9573, 0.5289], ["O", 0.3245, 0.1881, 0.6591], ["O", 0.1933, 0.8795, 0.5546], ["Y", 0.5503, 0.7379, 0.7197], ["O", 0.8354, 0.9343, 0.9659], ["O", 0.2116, 0.424, 0.7944], ["O", 0.0377, 0.0489, 0.6187], ["Sm", 0.7784, 0.2778, 0.9293], ["Sm", 0.8506, 0.8202, 0.7891], ["O", 0.1002, 0.6602, 0.5951], ["O", 0.5188, 0.3845, 0.6516], ["O", 0.2897, 0.8294, 0.8673], ["Y", 0.0549, 0.4637, 0.58], ["Y", 0.5405, 0.6015, 0.8244], ["O", 0.8872, 0.6045, 0.8031], ["Y", 0.321, 0.2599, 0.7872], ["O", 0.9456, 0.4824, 0.5172], ["O", 0.5007, 0.7959, 0.8118], ["O", 0.6374, 0.1575, 0.6671], ["Y", 0.7725, 0.7834, 0.9247], ["O", 0.6811, 0.4661, 0.827], ["O", 0.3023, 0.1012, 0.5578], ["O", 0.1851, 0.1839, 0.4801], ["O", 0.9576, 0.361, 0.7526], ["Y", 0.0358, 0.2173, 0.8671], ["Y", 0.0112, 0.0107, 0.948], ["Y", 0.5128, 0.5204, 0.9427], ["O", 0.6399, 0.7575, 0.6593], ["O", 0.1905, 0.1662, 0.8271], ["Y", 0.8254, 0.1597, 0.6205], ["Sm", 0.86, 0.1848, 0.7547], ["O", 0.9203, 0.1951, 0.6848], ["Y", 0.9844, 0.1804, 0.5108], ["O", 0.3575, 0.3492, 0.4651]]}, "definitions": "The barrier for holes is the channel's valence edge less the insulator's, and that for electrons is the insulator's conduction edge less the channel's. By our own rule, the glass's valence edge passes over one filled level for every 20 anions, which in oxides usually puts it 0.2 to 0.7 eV under the highest, and with nitrogen can put it further. Its conduction edge passes over up to as many empty levels that are spread over fewer than ten atoms.", "run_times": ["r²SCAN and HSE06 on the channel's crystal in our DFT code (8 atoms): 46 s on 16 vCPUs (Intel Xeon).", "melt, quench and vibrations of the glass with PET-MAD, 6 runs (100 atoms): 1,070 to 2,047 s each on 4 vCPUs (AMD EPYC, Intel Xeon).", "r²SCAN relaxation of the glass in our DFT code, 6 runs (100 atoms): 304 to 587 s each on 16 vCPUs (AMD EPYC, Intel Xeon).", "levels of the glass in our DFT code, once with HSE06 and twice with dielectric-dependent PBE0, 6 runs (100 atoms): 270 to 549 s each on 16 vCPUs (AMD EPYC, Intel Xeon).", "melt and quench of the insulator on the channel with PET-MAD, 10 runs (225 atoms): 669 to 1,077 s each on 16 vCPUs (AMD EPYC, Intel Xeon).", "r²SCAN relaxation of the stack in our DFT code, 10 runs (225 atoms): 293 to 759 s each on 16 vCPUs (AMD EPYC, Intel Xeon)."]}